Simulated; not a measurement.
{"formula": "Rh2HfIn", "space_group": "Fm-3m", "property": "orbital make-up of the electronic states", "method": {"name": "r²SCAN, with Löwdin's projections of the states", "program": "our DFT code", "known_error": "In our tests on 61 crystals, our DFT code and VASP agreed within 0.05 eV on a centre and 1 point on a share nine times in ten, but another choice of orbitals often changes a share by 10 to 60% of itself, and typically moves a centre by 0.1 eV, or by 0.3 for an early metal's d and 0.7 for a metal's p."}, "notes": ["Our DFT code projects the states on free atoms' orbitals, made orthogonal by Löwdin's method, and our own script averages over energy, so counts and shares are approximate.", "A shell's centre is the mean energy of the middle 80% of its filled states, over all its element's atoms, and its marks are the means around their 10% and 90% points. Its count includes its share of the bonds, so a formally empty shell has one too.", "Energies are from the Fermi level, and states are counted down to −12 eV, or −17 for Hf 5d, In 5s and In 5p. A shell may have gaps between its marks, so its centre is a mean and needn't be a level. Weight in a distant band can pull a mark far out, and the centre too.", "Densities of states are of both spins, and are converged to about 5%, except beside narrow peaks and in dips. Those at the Fermi level are averaged over about 0.1 eV, so beside a steep edge they take in its tail.", "The rest of the states lies in shells that aren't named, such as most elements' outer s, or in no orbital, as between the atoms. Most metals' empty p shells aren't projected on, so their neighbours' counts and shares take in part of that weight.", "These states are calculated without spin–orbit coupling, which would split Hf 5d and In 5p."], "caution": "The crystal's structure or ground state is in some doubt; see the notes after the results.", "values": {"filled_shells": {"Rh 4d": {"electrons_per_atom": 8.4, "centre_eV": -3.07, "lower_mark_eV": -4.7, "upper_mark_eV": -1.7}, "Hf 5d": {"electrons_per_atom": 2.8, "centre_eV": -3.34, "lower_mark_eV": -6.1, "upper_mark_eV": -1.0}, "In 5s": {"electrons_per_atom": 1.1, "centre_eV": -7.04, "lower_mark_eV": -8.5, "upper_mark_eV": -2.4}, "In 5p": {"electrons_per_atom": 2.3, "centre_eV": -3.78, "lower_mark_eV": -5.9, "upper_mark_eV": -0.9}}, "states_at_the_fermi_level_per_eV_per_atom": 0.67, "mean_states_per_eV_per_atom_in_ranges_from_the_fermi_level": {"−1.5 to 0 eV": 0.32, "−0.3 to 0 eV": 0.62, "0 to 0.3 eV": 0.74, "0 to 1.5 eV": 0.56}, "shares_at_the_fermi_level_percent": {"Rh 4d": 57, "Hf 5d": 19, "In 5p": 15, "In 5s": 1, "the rest": 8}, "states_at_the_fermi_level_per_eV_per_atom_of_its_element": {"Rh 4d": 0.76, "Hf 5d": 0.5, "In 5s": 0.024, "In 5p": 0.41}}, "structure": {"cell": {"a": 6.439}, "sites": [["Rh", "8c", 0.25, 0.25, 0.25], ["Hf", "4a", 0, 0, 0], ["In", "4b", 0.5, 0.5, 0.5]], "relaxed_in": "r²SCAN", "starting_structure": "a calculated one from the Materials Project"}, "ground_state": {"method": "r²SCAN", "program": "our DFT code", "energy_above_hull_meV_per_atom": 23, "magnetic_order": "ferromagnetic", "kind_of_order_is_decided_in_this_method": false}, "notes_on_the_results": {"notes": ["Within 1.5 eV of the Fermi level the density of states, per eV and atom and averaged over about 0.1 eV, is highest (0.78) at +0.15 eV. It stays above half of that from −0.33 to +1.33 eV. Within 1.5 eV of the Fermi level it is lowest (0.091) at −0.75 eV.", "The remaining notes are on the crystal's structure and ground state.", "The crystal lies 23 meV per atom above another structure of this formula, one from OQMD in space group I4/mmm.", "The magnetic order is undecided, since the lowest states are too close to rank with confidence. DFT often gives a metal weak moments that the real one lacks, so this one's may not be real."]}, "run_times": {"this_property": ["Our DFT code, r²SCAN single point with density of states (4 atoms, 10×10×10 k-mesh, 18×18×18 k-mesh for the density of states, spin-polarised): 35 s on 4 vCPUs (AMD EPYC)."]}}